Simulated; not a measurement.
{"formula": "CsMnSe2", "space_group": "Immm", "property": "magnetic ground state among collinear orders", "method": {"name": "r²SCAN+rVV10", "program": "dft", "known_error": "On insulators without a U in our tests, it told rightly whether a magnet has a net moment or is an antiferromagnet in 124 of 135, missed measured ordered moments by 0.4 μB on average, and gave an order to 9 of 22 that really have none. Its competing phases and elements may have used any of our builds. Put on one zero, their energies agreed within 0.13 meV per atom in nine of ten, but about one magnetic run in fifty ended in another state."}, "notes": ["The moments are spins alone, and a site's is that within a sphere whose radius is about 0.4 of its atom's shortest bond.", "A label such as Se1 counts that element's sites, in the structure's order."], "caution": "Some of these results are doubtful; see the notes after them.", "structure": {"cell": {"a": 6.197, "b": 7.208, "c": 11.579}, "sites": [["Cs", "4i", 0, 0, 0.3219], ["Mn", "4e", 0.2602, 0, 0], ["Se", "4g", 0, 0.2468, 0], ["Se", "4j", 0.5, 0, 0.1627]], "relaxed_in": "r²SCAN+rVV10", "starting_structure": "a calculated one from the Alexandria database"}, "values": {"magnetic_order": "antiferromagnetic", "kind_of_order_is_decided_in_this_method": true, "net_moment_μB_per_formula_unit": 0.0, "site_moments_μB": {"Mn": [3.61, -3.61], "Se1": [0.11, -0.11]}, "list_of_orders": [{"order": "parallel spins", "energy_meV_per_magnetic_atom": 0}, {"order": "the ground state's order (spins opposed in none of the Mn–Mn pairs at 3.05 Å, all at 3.07 Å, half at 6.80 Å and all at 7.25 Å)", "energy_meV_per_magnetic_atom": 8.4}, {"order": "spins opposed in none of the Mn–Mn pairs at 3.05 Å, all at 3.07 Å, half at 6.80 Å and none at 7.25 Å", "energy_meV_per_magnetic_atom": 19.7}, {"order": "spins opposed in all of the Mn–Mn pairs at 3.05 Å, all at 3.07 Å, none at 6.80 Å and none at 7.25 Å", "energy_meV_per_magnetic_atom": 32}]}, "ground_state": {"method": "r²SCAN+rVV10", "program": "dft", "energy_above_hull_meV_per_atom": 79}, "notes_on_the_results": {"notes": ["By their coarse meshes of k-points, the list's energies can be several meV off.", "The crystal's relaxation began in space group Imm2 with 8 atoms in the primitive cell, and ended within 0.03 Å of the higher symmetry of space group Immm.", "Spins are opposed in all of the Mn–Mn pairs at 2.97 Å and in none at 3.23 Å. The spins form (110) layers 2.2 to 2.4 Å apart, two up and two down.", "This is the lowest state found from 15 collinear starts. The list's distances and energies, per Mn, are from rougher runs with fewer k-points, on the structure relaxed from parallel spins. With the two compared states relaxed and with the full k-points, this state lies 28 meV per Mn below parallel spins. The list leaves out further states, from +35 up. In the list, the states at 0, +19.7 and +32 are metals.", "In its magnetic order, a distortion strains the crystal by up to 0.2%, which is averaged out in the structure that is given.", "Calculated moments can open a gap as narrow as this crystal's in one that is really a metal, as r²SCAN's do in TaSe₂, though a real gap may also be wider."]}}